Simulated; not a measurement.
{"formula": "NiPt2F8", "space_group": "C2/m", "property": "refractive index and optical absorption", "method": {"name": "r²SCAN+U by independent particles, moved to HSE06's gap, without excitons, local fields, phonons or spin–orbit coupling", "program": "dft", "known_error": "We have no test on magnets, and in our tests on 54 other crystals with direct gaps over 1.2 eV, it missed the refractive index measured below the gap by 3% on average."}, "notes": ["Spin–orbit coupling, which is left out, may change the gap and this spectrum.", "The onsets share the error of HSE06's gap. In our tests on 44 magnetic insulators of 3d metals, HSE06 missed the measured gap, mostly an edge of absorption, by 0.7 eV on average, and was usually too wide.", "The remaining notes are on the crystal's structure and ground state.", "The magnetic orders were compared without spin–orbit coupling, which is strong on Pt, and can change which is lowest.", "r²SCAN+U can choose the wrong magnetic order, or give one to a crystal that really has none."], "caution": "Some of these results are doubtful; see the notes after them.", "values": {"refractive_index_at_long_wavelengths": 2.01, "electronic_permittivity": 4.12, "refractive_index_at_589_nm": 2.18, "refractive_index_at_589_nm_by_polarisation": {"along b": 1.84, "perpendicular to the bc plane": 1.87, "along c": 2.83}, "birefringence_at_long_wavelengths": 0.612, "birefringence_at_589_nm": 0.988, "abbe_number": 6.0, "onset_of_direct_absorption_at_1_per_μm_eV": 2.97, "onset_above_band_gap_eV": 0.13, "onset_of_direct_absorption_at_10_per_μm_eV": 3.1, "direct_absorption_at_589_nm_per_μm": 0, "efficiency_of_an_ideal_solar_cell_0.5_μm_thick_by_direct_absorption_percent": 4.9}, "structure": {"cell": {"a": 8.979, "b": 6.615, "c": 4.713, "beta": 95.99}, "sites": [["Ni", "2a", 0, 0, 0], ["Pt", "4i", 0.374, 0, 0.7487], ["F", "4i", 0.1567, 0, 0.7387], ["F", "4i", 0.4033, 0, 0.2537], ["F", "8j", 0.1234, 0.2036, 0.242]], "relaxed_in": "r²SCAN+U (U = 2.4 eV on Ni)", "starting_structure": "a calculated one from the Alexandria database"}, "ground_state": {"method": "r²SCAN+U", "program": "dft", "energy_above_hull_meV_per_atom": 111, "magnetic_order": "antiferromagnetic"}, "notes_on_the_results": {"notes": ["Every transition is moved up by 1.67 eV, which makes the least direct gap 2.92 eV, as in HSE06. The band gap in HSE06 is 2.84 eV, and without phonons nothing is absorbed between the two.", "The transition across r²SCAN+U's least direct gap is forbidden or nearly so: its Kane energy 2|p|²/m is under 0.01 eV. The first transition at that point whose mean Kane energy is 1 eV or more lies 0.39 eV higher.", "Some polarisation reaches 1 per μm at 2.95 eV, and at 3.10 eV all of them do, a spread of 0.15 eV. The first polarisation lies at 3° from c and the last at 34° from b, 86° apart.", "Up to 10 eV, the mean ε₂, smoothed by 0.1 eV, has peaks of 12 at 3.3 eV, 1.0 at 5.1 eV, 1.9 at 6.8 eV and 3.6 at 9.2 eV.", "The mean indices, the absorption, its onsets and the efficiency are from n and k averaged over the three principal polarisations, whose permittivities are the eigenvalues of the complex tensor. The electronic permittivity is the mean of those eigenvalues in the static limit, and so needn't be the mean index squared.", "Sunlight (AM1.5G) offers 2.8 mA/cm² above the band gap of 2.84 eV, of which a film 500 nm thick on a mirror, with no reflection at its front, absorbs 2.1 by direct transitions. With only the radiative loss of a perfect absorber with that gap, a film's efficiency would be 4.9%. That is as uncertain as the absorption near the edge.", "The shift exceeds the gap that it corrects, so the strength of the absorption near the edge is uncertain. Where that absorption is strong, the index is uncertain too, even at long wavelengths. In a magnet one shift for all transitions is crude, and those within an ion's own shell, which colour many such crystals, are missing. Its magnetic order, with its orbitals, has less symmetry than the given structure, and so adds to any difference between polarisations. Domains, or warmth, would average that part out. If p, d or f levels of Pt form a band edge, spin–orbit coupling mixes them, which can brighten a weak or forbidden transition, though not one that parity forbids, and can shrink the spread between polarisations.", "The remaining notes are on the crystal's structure and ground state.", "Started from a learned potential's guess instead, DFT relaxes the crystal into another form, with space group C2/m and 13.61 Å³ per atom, which is 103 meV per atom lower, and which the energy above the hull doesn't count.", "In its magnetic order, a distortion strains the crystal by up to 0.3%, which is averaged out in the structure that is given.", "The crystal has moments on Pt, which has no U, and in our tests on such compounds the gap in r²SCAN+U was typically a third of HSE06's."]}, "run_times": {"this_property": ["HSE06 single point with band energies (22 atoms, 32 k-points, bands at 5 k-points, spin-polarised): 63 s on 16 vCPUs (AMD EPYC).", "r²SCAN+U single point with independent-particle optics (22 atoms, 168 k-points, 84-point k-mesh for the optics, 202 bands, k·p interpolation between the k-points, spin-polarised): 92 s on 16 vCPUs (AMD EPYC).", "r²SCAN+U single point with independent-particle optics (22 atoms, 168 k-points, 1 k-point for the optics, 58 empty bands, spin-polarised): 62 s on 16 vCPUs (AMD EPYC).", "Together these used 58 vCPU-minutes."]}}